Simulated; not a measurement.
{"formula": "ZnBeTe2", "space_group": "Pna2_1", "property": "band gap under pressure", "method": {"name": "r²SCAN+rVV10, from cells of slightly less and more volume with the shape and atoms relaxed, at 0 K", "program": "dft", "known_error": "In our tests of r²SCAN on nine mostly stiff crystals without moments, the gap's dE/d ln V was on average 1.0 eV from the measured one and its dE/dP 7 meV per GPa, though a soft crystal's error per GPa can be many times that."}, "notes": ["The slopes leave out spin–orbit coupling, which can change them.", "The remaining notes are on the crystal's structure and ground state.", "The gap in r²SCAN+rVV10 is typically 20 to 30% too narrow, by our tests.", "With spin–orbit coupling a gap in r²SCAN+rVV10 is usually too narrow, so it needn't be nearer the real one than the gap without."], "structure": {"cell": {"a": 7.128, "b": 8.268, "c": 6.81}, "sites": [["Zn", "4a", 0.0863, 0.1241, 0], ["Be", "4a", 0.0787, 0.6257, 0.0017], ["Te", "4a", 0.071, 0.6132, 0.6414], ["Te", "4a", 0.0955, 0.1368, 0.6142]], "relaxed_in": "r²SCAN+rVV10", "starting_structure": "a calculated one from the Alexandria database"}, "values": {"gap_slope_with_pressure_meV_per_GPa": -26.4, "gap_slope_with_log_volume_eV": 1.48, "least_direct_gap_slope_with_log_volume_eV": 1.48, "hydrostatic_bulk_modulus_GPa": 56.2}, "ground_state": {"method": "r²SCAN+rVV10", "program": "dft", "energy_above_hull_meV_per_atom": 10, "band_gap_eV": 2.3, "band_gap_with_spin_orbit_eV": 2.01, "magnetic_order": "none"}, "notes_on_the_results": {"notes": ["With 2% less and more volume (steps of 0.02 in ln V), and the shape and atoms relaxed, the pressure changes by +1.17 and −1.08 GPa, which is a bulk modulus of 56.2 GPa. Each 1% of volume changes a by 0.34%, b by 0.34% and c by 0.31%.", "The r²SCAN+rVV10 gap changes by −31 meV when squeezed and by +28 meV when stretched, so dE/d ln V is 1.48 eV and dE/dP is −26.4 meV per GPa.", "The gap stays direct, so the least direct gap has nearly the same slope."]}, "run_times": {"this_property": ["r²SCAN+rVV10 relaxation in a fixed cell, 6 runs (16 atoms, 96 k-points, 3 steps): 21 to 26 s each on 16 vCPUs (AMD EPYC), summing to 2.3 min.", "r²SCAN+rVV10 single point with band energies, 3 runs (16 atoms, 36 k-points, bands at 30 k-points): 12 s each on 16 vCPUs (AMD EPYC), summing to 36 s.", "Together these used 47 vCPU-minutes."]}}